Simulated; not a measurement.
{"formula": "ScTiB4", "space_group": "P6/mmm", "property": "plasma frequency and Fermi velocity", "method": {"name": "r²SCAN", "program": "The DFT code and BoltzTraP2 26.3.1", "known_error": "In our tests on 28 metals, its plasma frequencies missed the measured ones by 13% in the median and were mostly too high, most of all in the magnets Fe and FeSn, at 1.7 and 2.6 times the measured."}, "notes": ["BoltzTraP2 interpolated the bands from 288 irreducible k-points. The sums over the Fermi surface are at 300 K, without spin–orbit coupling. The plasma frequency is Drude's, unscreened. All electrons are taken to have one mean free path λ, which isn't calculated. Correlations that make electrons heavier are left out."], "values": {"plasma_frequency_eV": 5.33, "rms_fermi_velocity_1e5_m_per_s": 6.44, "resistivity_times_mean_free_path_1e-16_ohm_m2": 11.3, "lowest_plasma_frequency_eV": 5.15, "highest_plasma_frequency_eV": 5.42, "resistivity_times_mean_free_path_along_best_axis_1e-16_ohm_m2": 10.9, "resistivity_times_mean_free_path_along_worst_axis_1e-16_ohm_m2": 12.3}, "structure": {"cell": {"a": 3.072, "c": 6.784}, "sites": [["Sc", "1a", 0, 0, 0], ["Ti", "1b", 0, 0, 0.5], ["B", "4h", "1/3", "2/3", 0.264]], "relaxed_in": "r²SCAN", "starting_structure": "a calculated one, made by putting other elements into a structure from the Materials Project or the Crystallography Open Database and relaxing it with the learned potential PET-OMat"}, "ground_state": {"method": "r²SCAN", "program": "dft", "energy_above_hull_meV_per_atom": 2, "magnetic_order": "none"}, "notes_on_the_results": {"notes": ["The plasma frequency is 5.42 eV in the ab plane and 5.15 along c, with a root mean square of 5.33. On their own k-mesh, these sums have 0.24 states per eV and atom at the Fermi level.", "The resistivity times λ is 10.9 × 10⁻¹⁶ Ω m² in the ab plane and 12.3 along c, with a harmonic mean of 11.3."]}, "run_times": {"this_property": ["r²SCAN single point with band energies, 3 runs (6 atoms, 1,014 k-points): from 7 s (bands at 108 k-points) to 10 s (bands at 320 k-points) on 4 vCPUs (AMD EPYC), summing to 25 s.", "BoltzTraP2, band interpolation and Boltzmann transport, 2 runs (6 atoms, 4 bands): 11 s (108 irreducible k-points) and 13 s (288 irreducible k-points) on 4 vCPUs (AMD EPYC).", "Together these used 3.3 vCPU-minutes."]}}